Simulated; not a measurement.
{"material": "amorphous SiO₂/largely crystalline HfO₂ with an oxide layer of 75% Ac and 25% Lu", "family": "dipole layers between amorphous silica and largely crystalline hafnia", "design": {"dopant": "Ac", "codopant": "Lu", "share": 25}, "added_cations_1e14_per_cm2": {"Ac": 5.44, "Lu": 1.81}, "method": "Learned potentials made this structure. NEP89 quenched the two films, and PET-MAD relaxed them, and then, with every mass set to 25 u, melted the middle of the stack at 5000 K, held it at 3200 K for 4.5 ps, cooled it to 1400 K in 9 ps and then to 100 K, and relaxed it. r²SCAN at 500 eV (PAW, Γ point, dipole correction) then relaxed it for up to 12 steps, towards 0.12 eV/Å. Atoms tagged 0 stayed where the potentials put them, and those tagged 2 moved as one body. The undoped stacks' and crystalline oxides' values were calculated beforehand in the DFT code, with the same PAW files. A threshold shift is the vacuum step of a blank, which is the same stack with a layer of HfO₂, less this stack's.", "check_against_measurements": "This method missed its check: for six elements, differences between mean shifts were 0.32 V off, where 0.25 was allowed and predicting no change gives 0.44. That supports a large change's direction, and not its size. The other quantities are unchecked. No measured shift was compared for Ac. No measured shift was compared for Lu.", "limits": "There is no silicon channel, gate metal or fixed charge, and the layer was put at the interface by hand. The potentials have no explicit long-range electrostatics. PET-MAD's energies favour large dipoles more than r²SCAN's do, so it probably exaggerates differences between layers. The slab's free faces can set its gap. The melt's height is fixed by an assumed volume for each oxide, which the added thickness mostly repeats.", "note": "This is one small glass. Its step scatters from glass to glass by 0.6 to 1.2 V, depending on the layer, so only the mean of many is a prediction. A state's shares are as the DFT code divides it among the atoms, and another division would give other shares.", "zero_of_the_shifts": "The blank only adds HfO₂ to HfO₂, which should shift nothing, yet its vacuum step lies 0.26 ± 0.05 V from that of the stack with no layer, for an unknown cause. So the zero of these shifts is unsure by about that much, and those from the blank were mostly more negative than the measured ones.", "threshold_shift_of_all_cells_V": {"mean": -0.499, "standard_error": 0.071, "cells": 128, "mean_from_the_stack_with_no_layer": -0.234}, "r2SCAN": {"vacuum_step_hafnia_less_silica_eV": -0.626, "slab_gap_eV": 3.886, "highest_filled_state_shares": {"Si": 0.02, "O": 0.94, "Hf": 0.01, "Lu": 0.0, "Ac": 0.02}, "lowest_empty_state_shares": {"Si": 0.0, "O": 0.4, "Hf": 0.6, "Lu": 0.0, "Ac": 0.0}, "threshold_shift_V": -0.847, "largest_force_left_eV_per_angstrom": 0.11, "dopants": {"Ac": {"effective_coordination_number": 5.15, "oxygen_bond_angstrom": 2.504, "share_of_its_oxygens_on_Si": 0.38, "share_of_its_oxygens_on_Hf": 0.62}, "Lu": {"effective_coordination_number": 3.85, "oxygen_bond_angstrom": 2.11, "share_of_its_oxygens_on_Si": 0.62, "share_of_its_oxygens_on_Hf": 0.25}}, "Si_O_Si_bridges": 42, "oxygens_on_one_Si": 12, "O_O_bonds": 0}, "structure_from_the_learned_potentials": {"cell_angstrom": [10.5, 10.5, 30.0], "elements": "Si Si O O O O O Si O O Si O O O Si O O O Si O O Si Si O O O O Si O O O O Si O Si O Si O Si O O O O O Si O Si Si Si O O Si Si O O O O O O Si O O O O O Si O Si Si O Si O O O O Hf O Hf Hf Hf O O O O O O Hf Hf Hf O O O Hf Hf Hf O O O O O Hf O O O O Hf Hf O O Hf O Hf O O O Hf Hf O O O Hf Hf O O Hf O Hf Hf O Hf O Hf O O O O O O O O O O O O O O O O O O O Lu O Ac O O Ac Ac O Ac Lu Ac O Ac", "tags": "00011101010000001100100100011011000111101101111110000000010110110001011022212212211211211212211211212222111122221212121212111122212211111111222211111111111111111111", "positions_angstrom": [[7.484, 8.54, 6.322], [7.099, 0.85, 6.311], [1.597, 6.34, 5.98], [6.588, 10.189, 13.737], [0.086, 5.5, 14.662], [8.412, 10.053, 11.698], [4.735, 9.194, 8.989], [1.385, 7.903, 11.163], [6.748, 2.186, 5.444], [0.396, 0.369, 10.976], [2.865, 2.581, 6.447], [6.34, 3.605, 7.555], [8.898, 7.745, 6.369], [1.711, 3.65, 6.011], [1.023, 4.974, 6.622], [5.766, 0.5, 7.211], [2.731, 7.371, 15.038], [9.022, 4.366, 12.657], [5.43, 6.338, 6.086], [4.28, 2.982, 5.807], [7.789, 2.844, 10.599], [6.027, 9.98, 8.461], [9.657, 0.68, 8.141], [10.418, 2.794, 11.363], [5.428, 6.012, 7.701], [2.886, 7.628, 7.937], [1.308, 4.886, 8.224], [9.759, 4.176, 14.159], [4.484, 6.976, 11.766], [9.919, 5.189, 6.43], [6.618, 0.437, 9.688], [9.709, 4.861, 10.061], [6.574, 5.019, 8.338], [10.076, 2.051, 8.935], [5.82, 3.424, 6.014], [2.191, 1.995, 10.318], [6.406, 1.848, 10.548], [3.314, 4.343, 10.086], [4.455, 2.491, 15.961], [6.456, 7.503, 5.656], [4.96, 2.331, 9.94], [1.392, 6.398, 10.489], [7.07, 8.876, 7.87], [9.116, 0.68, 13.944], [8.224, 9.971, 13.36], [6.226, 5.072, 9.874], [9.093, 3.756, 11.152], [5.513, 0.927, 13.45], [9.653, 9.789, 10.736], [3.097, 2.569, 8.047], [2.08, 8.963, 5.851], [1.762, 10.338, 6.681], [2.645, 7.499, 6.332], [8.332, 1.097, 7.331], [2.472, 10.2, 8.125], [7.482, 9.965, 5.511], [10.321, 6.966, 8.381], [2.517, 8.721, 10.301], [4.007, 6.961, 5.643], [0.417, 5.736, 9.35], [1.752, 8.212, 12.687], [2.395, 1.121, 5.926], [9.322, 9.999, 9.177], [0.577, 3.108, 14.209], [0.201, 0.15, 7.011], [9.241, 6.435, 7.259], [7.943, 5.784, 7.951], [0.576, 1.847, 10.255], [3.154, 8.936, 8.859], [10.337, 8.357, 10.954], [3.452, 2.853, 9.599], [5.884, 4.93, 5.358], [5.588, 4.141, 22.625], [5.59, 7.641, 22.619], [8.115, 0.648, 22.819], [1.424, 5.946, 19.197], [8.113, 7.646, 22.816], [4.331, 0.641, 24.203], [6.148, 2.56, 19.19], [9.581, 4.143, 24.214], [2.861, 7.638, 22.81], [2.107, 2.419, 21.015], [2.469, 4.033, 19.035], [0.341, 0.654, 22.621], [0.028, 4.476, 19.646], [8.647, 9.605, 16.813], [4.333, 4.139, 24.208], [3.25, 0.582, 20.579], [2.045, 0.182, 16.937], [5.621, 2.393, 24.582], [7.365, 2.456, 21.038], [0.337, 4.141, 22.631], [9.581, 7.644, 24.203], [8.833, 3.982, 20.571], [8.471, 0.616, 20.625], [3.182, 2.387, 24.637], [10.42, 7.264, 19.446], [2.638, 5.867, 20.977], [0.373, 9.396, 24.566], [1.743, 5.955, 17.215], [1.75, 9.392, 23.098], [0.339, 7.64, 22.621], [2.865, 0.644, 22.812], [3.182, 9.389, 24.624], [2.305, 9.36, 21.069], [8.778, 7.781, 20.619], [3.598, 3.953, 20.648], [5.478, 7.289, 19.735], [8.432, 5.899, 24.636], [9.585, 0.645, 24.206], [5.592, 0.651, 22.623], [1.746, 2.391, 23.111], [7.788, 3.798, 18.862], [5.621, 9.392, 24.57], [2.497, 1.082, 18.798], [6.997, 5.894, 23.108], [0.962, 2.53, 19.072], [8.113, 4.144, 22.828], [4.059, 0.235, 13.208], [3.183, 5.894, 24.634], [3.864, 7.883, 20.667], [7.0, 9.396, 23.106], [0.185, 0.535, 17.942], [0.652, 2.952, 17.153], [9.97, 9.106, 18.15], [4.637, 2.123, 20.458], [4.33, 7.638, 24.198], [1.745, 5.888, 23.11], [8.434, 9.395, 24.634], [3.157, 7.577, 16.952], [0.372, 5.896, 24.582], [6.997, 2.395, 23.113], [3.696, 9.556, 17.013], [7.426, 9.349, 21.064], [8.026, 7.894, 18.775], [1.054, 10.44, 15.153], [9.816, 2.106, 20.22], [5.206, 4.392, 19.509], [5.143, 7.283, 16.868], [1.154, 8.679, 17.1], [8.434, 2.394, 24.642], [5.621, 5.893, 24.575], [0.373, 2.391, 24.585], [2.862, 4.14, 22.825], [5.37, 2.221, 17.321], [6.106, 1.638, 12.124], [5.426, 1.943, 14.718], [3.046, 1.618, 15.822], [8.69, 3.659, 15.226], [2.856, 7.482, 19.012], [3.895, 3.996, 15.83], [4.393, 6.044, 10.0], [4.609, 9.738, 20.02], [6.06, 9.375, 18.122], [8.664, 8.521, 13.834], [7.344, 0.842, 18.975], [9.108, 1.532, 16.176], [1.635, 1.158, 13.365], [8.025, 5.868, 20.894], [0.265, 7.913, 14.721], [1.738, 4.259, 15.912], [4.293, 8.215, 13.527], [9.738, 9.657, 20.107], [6.565, 5.887, 18.233]]}, "structure_after_r2SCAN": {"cell_angstrom": [10.5, 10.5, 30.0], "elements": "Si Si O O O O O Si O O Si O O O Si O O O Si O O Si Si O O O O Si O O O O Si O Si O Si O Si O O O O O Si O Si Si Si O O Si Si O O O O O O Si O O O O O Si O Si Si O Si O O O O Hf O Hf Hf Hf O O O O O O Hf Hf Hf O O O Hf Hf Hf O O O O O Hf O O O O Hf Hf O O Hf O Hf O O O Hf Hf O O O Hf Hf O O Hf O Hf Hf O Hf O Hf O O O O O O O O O O O O O O O O O O O Lu O Ac O O Ac Ac O Ac Lu Ac O Ac", "tags": "00011101010000001100100100011011000111101101111110000000010110110001011022212212211211211212211211212222111122221212121212111122212211111111222211111111111111111111", "positions_angstrom": [[7.484, 8.54, 6.322], [7.099, 0.85, 6.311], [1.597, 6.34, 5.98], [6.48, 9.808, 13.56], [-0.07, 5.072, 14.728], [8.243, 9.718, 11.519], [4.735, 9.194, 8.989], [1.4, 7.872, 11.158], [6.748, 2.186, 5.444], [0.221, 0.341, 10.997], [2.865, 2.581, 6.447], [6.34, 3.605, 7.555], [8.898, 7.745, 6.369], [1.711, 3.65, 6.011], [1.023, 4.974, 6.622], [5.766, 0.5, 7.211], [2.558, 6.836, 14.905], [8.908, 4.18, 12.662], [5.43, 6.338, 6.086], [4.28, 2.982, 5.807], [7.77, 2.786, 10.563], [6.027, 9.98, 8.461], [9.657, 0.68, 8.141], [10.457, 2.837, 11.305], [5.428, 6.012, 7.701], [2.886, 7.628, 7.937], [1.308, 4.886, 8.224], [9.601, 3.786, 14.149], [4.325, 6.884, 11.673], [9.919, 5.189, 6.43], [6.652, 0.418, 9.649], [9.667, 4.874, 10.068], [6.574, 5.019, 8.338], [10.076, 2.051, 8.935], [5.82, 3.424, 6.014], [2.166, 1.801, 10.273], [6.403, 1.781, 10.55], [3.229, 4.182, 10.197], [4.343, 1.97, 15.85], [6.456, 7.503, 5.656], [4.93, 2.227, 9.961], [1.42, 6.361, 10.475], [7.07, 8.876, 7.87], [9.055, 0.152, 13.781], [8.096, 9.518, 13.173], [6.183, 5.028, 9.86], [9.069, 3.704, 11.131], [5.463, 0.598, 13.313], [9.582, 9.674, 10.664], [3.097, 2.569, 8.047], [2.08, 8.963, 5.851], [1.762, 10.338, 6.681], [2.645, 7.499, 6.332], [8.332, 1.097, 7.331], [2.472, 10.2, 8.125], [7.482, 9.965, 5.511], [10.321, 6.966, 8.381], [2.484, 8.721, 10.279], [4.007, 6.961, 5.643], [0.397, 5.722, 9.362], [1.696, 8.224, 12.685], [2.395, 1.121, 5.926], [9.329, 9.945, 9.1], [0.387, 2.678, 14.131], [0.201, 0.15, 7.011], [9.241, 6.435, 7.259], [7.943, 5.784, 7.951], [0.546, 1.791, 10.27], [3.154, 8.936, 8.859], [10.358, 8.29, 10.868], [3.413, 2.726, 9.632], [5.884, 4.93, 5.358], [5.501, 3.494, 22.494], [5.503, 6.994, 22.487], [8.029, 0.0, 22.688], [1.317, 5.327, 19.099], [8.026, 6.999, 22.685], [4.245, -0.006, 24.071], [6.029, 1.938, 19.071], [9.494, 3.496, 24.083], [2.775, 6.991, 22.678], [1.985, 1.775, 20.893], [2.368, 3.412, 18.924], [0.254, 0.007, 22.49], [-0.1, 3.846, 19.498], [8.73, 8.932, 16.591], [4.246, 3.492, 24.077], [3.151, -0.043, 20.458], [1.985, -0.378, 16.843], [5.534, 1.746, 24.451], [7.236, 1.819, 20.912], [0.25, 3.494, 22.5], [9.495, 6.997, 24.072], [8.705, 3.348, 20.412], [8.334, -0.015, 20.484], [3.095, 1.74, 24.506], [10.34, 6.665, 19.353], [2.527, 5.228, 20.87], [0.286, 8.749, 24.434], [1.616, 5.38, 17.137], [1.663, 8.745, 22.967], [0.252, 6.993, 22.489], [2.779, -0.003, 22.681], [3.096, 8.742, 24.492], [2.21, 8.727, 20.943], [8.634, 7.14, 20.443], [3.493, 3.323, 20.514], [5.385, 6.697, 19.542], [8.345, 5.252, 24.505], [9.498, -0.002, 24.074], [5.505, 0.004, 22.492], [1.659, 1.744, 22.98], [7.669, 3.155, 18.716], [5.534, 8.745, 24.439], [2.439, 0.492, 18.678], [6.911, 5.247, 22.976], [0.845, 1.901, 18.967], [8.026, 3.497, 22.697], [4.015, -0.062, 13.016], [3.096, 5.247, 24.502], [3.784, 7.263, 20.515], [6.913, 8.749, 22.975], [0.112, -0.041, 17.93], [0.608, 2.352, 17.035], [9.928, 8.519, 18.061], [4.529, 1.493, 20.358], [4.243, 6.992, 24.066], [1.658, 5.241, 22.979], [8.347, 8.748, 24.503], [3.01, 6.977, 16.811], [0.285, 5.249, 24.451], [6.91, 1.748, 22.982], [3.622, 8.958, 16.799], [7.295, 8.71, 20.923], [7.957, 7.245, 18.587], [0.857, 10.052, 15.16], [9.691, 1.478, 20.13], [5.111, 3.772, 19.409], [4.997, 6.665, 16.651], [1.112, 8.137, 17.011], [8.347, 1.747, 24.51], [5.534, 5.246, 24.443], [0.286, 1.744, 24.454], [2.775, 3.493, 22.694], [5.214, 1.698, 17.226], [6.128, 1.447, 12.103], [5.383, 1.532, 14.635], [3.012, 1.009, 15.684], [8.513, 3.194, 15.151], [2.764, 6.848, 18.893], [3.732, 3.451, 15.704], [4.268, 5.913, 9.966], [4.496, 9.114, 19.883], [5.962, 8.727, 17.995], [8.469, 8.025, 13.557], [7.231, 0.222, 18.819], [9.132, 0.996, 16.024], [1.586, 0.698, 13.331], [7.902, 5.227, 20.77], [0.052, 7.545, 14.647], [1.588, 3.761, 15.788], [4.256, 7.903, 13.625], [9.604, 9.029, 20.016], [6.435, 5.234, 18.011]]}, "run_times": ["melt and quench of 2 cells with the learned potential PET-MAD, 64 runs (164 atoms): 3,224 to 7,169 s each on 4 vCPUs (AMD EPYC, Intel Xeon).", "r²SCAN relaxation, 128 runs (164 atoms): 343 to 2,541 s each on 16 vCPUs (AMD EPYC, Intel Xeon).", "HSE06 single point, 4 runs (164 atoms): 760 to 2,092 s each on 16 vCPUs (AMD EPYC, Intel Xeon)."]}